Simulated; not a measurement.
{"material": "perovskite SrTiO₃, as a (001) film clamped to the lattice of SrIrO₃", "wanted": "its permittivity, soft modes and gap, as a capacitor's dielectric", "series": ["perovskite SrTiO₃, as a (001) film clamped to the lattice of an electrode: the electrode changes", "perovskite SrTiO₃, as a (hkl) film clamped to the lattice of SrIrO₃: the film's plane changes"], "method": "Plane-wave PAW DFT in VASP 6.6.1 (a patched build, r10), at 0 K and without spin, in a neutral periodic cell, Sr₄Ti₄O₁₂. It has a cutoff of 600 eV, mostly the GW potentials, a correction for Pulay stress, and 16 k-points, moved a quarter of a step off Γ. The learned potential PET-MAD searched for distortions from 34 shaken starts, in 2 orientations, and PBEsol relaxed its lowest 2 minima and went on from the lowest. Each functional relaxed the atoms and the lattice itself, and went on downhill wherever a vibration at Γ was unstable, alone or with a strain, whose stiffness was taken from the learned potential. So only distortions with this cell's period were tried. The film is a bulk cell with no surfaces, which can stretch and shear out of its plane. Its strain is counted from the stress-free cell's lattice in the same functional, made cubic at its own volume, and is positive in tension. The electrode gives only its lattice, which is relaxed in that functional without spin. The misfit is between the two crystals' lattices, each averaged to its ideal phase's symmetry. Force constants are by central differences: along all 57 directions in PBEsol, and along the soft and polar ones (9 in r²SCAN+rVV10 and 9 in the LDA) in the others, with PBEsol's between the rest. Optical permittivities and Born charges are by perturbation theory, which VASP doesn't have for meta-GGAs. So each permittivity that is labelled r²SCAN+rVV10 has that functional's structure and forces, but PBEsol's optical part and Born charges on that structure. For fields of 1 MV/cm, the atoms are relaxed at fixed strain under the field's forces on their zero-field Born charges, with the symmetry that the field leaves. Gaps are on a finer mesh through Γ. A hybrid's is for the r²SCAN+rVV10 structure, as PBEsol's gap there plus the hybrid's change from it on a coarse mesh. The dielectric-dependent hybrid is PBE0 with its share of exact exchange set to 1 over PBEsol's mean optical permittivity there.", "definitions": "Permittivities are relative and at fixed strain, for one domain with classical ions at 0 K, and have no part from moving walls, hopping defects or carriers. a, b and c are the conventional axes of the ideal perovskite structure, as this cell deforms them. Where it shears them, values along a, b and c are along the three perpendicular directions that lie nearest to them. A mean is a third of the trace. A numerical range is for every force constant being 0.1 eV/Å² stiffer or softer, and a permittivity is given as over a value where a direction that carries a dipole is too flat to resolve. The permittivity between two fields is the change in electric displacement over the change in field, each applied to the relaxed cell. An axis's soft mode is the lowest transverse vibration that gives at least a tenth of the ions' permittivity along it, or else the one that gives most. Where several give about a tenth, a slight change in the forces can change which that is. Even with no strain, a film's plane can split equal vibrations, and so their share. A negative frequency is an imaginary one. A polar distortion is one that allows a polarisation which the ions on their ideal sites wouldn't, and may be only a dopant's off-centring. Shifts are from the nearest ideal sites, less the anions' mean shift. Their polarisation has no part from the electrons, and includes that of the atoms that move around a dopant or vacancy, which isn't ferroelectricity. Space groups hold within 0.012 Å, and coordinations are Hoppe's effective ones. A cell's framework is the bonds of the cations on Ti's sites, up to 1.3 times each one's mean length. The cell counts as its phase while it keeps most of the ideal framework's bonds, gains few others, and keeps roughly its shape, so it may be tilted, distorted, or rebuilt around a dopant.", "known_errors": ["Against measurements, where the first method is judged by marks that were set beforehand. In these checks alone, a cell with any polar distortion counts as having a 1/ε of 0, since none of the measured crystals is ferroelectric.", "1/ε of titanates and KTaO₃ at room temperature, in r²SCAN+rVV10, PBEsol and the LDA: 5 values are off by a mean 46%, 61% and 32%, or with signs −43%, −61% and −12% (mark 20%). That misses. Scored again afterwards, with each polar cell's own permittivity: 5 values are off by a mean 36%, 42% and 32%, or with signs −33%, −41% and −12%.", "1/ε of rutile, titanates and BaZrO₃ under 50 K, in r²SCAN+rVV10, PBEsol and the LDA: 6 values are off by a mean 32%, 49% and 31%, or with signs −27%, −49% and −2.7% (mark 20%). That misses.", "1/ε between undoped oxides or their axes, in r²SCAN+rVV10, PBEsol and the LDA: 20 changes are off by 23%, 24% and 26% of their mean size (mark 50%); the sign is right in 20, 20 and 20 of 20 (mark 80%). That passes. Scored again afterwards, with each polar cell's own permittivity: 20 changes are off by 24%, 26% and 26% of their mean size; the sign is right in 20, 19 and 20 of 20.", "Whether a crystal, alloy or strained film is ferroelectric when cold, in r²SCAN+rVV10, PBEsol and the LDA: it's right in 17, 15 and 17 of 19 (mark 80%). That passes.", "Anatase's soft mode under strain, with no measurement on strained rutile, in r²SCAN+rVV10, PBEsol and the LDA: 3 changes are off by 113%, 121% and 62% of their mean size (mark 50%); the sign is right in 3, 3 and 3 of 3 (mark 100%). That misses.", "SrTiO₃'s permittivity between ±1 MV/cm at room temperature, from a fit that is probably extrapolated, and which of two directions in rutile a field lowers more, in r²SCAN+rVV10, PBEsol and the LDA: 1 value is off by 39%, 54% and 17%, or with signs 39%, 54% and 17% (mark 30%); the sign is right in 1, 1 and 1 of 1 (mark 100%). That misses.", "Undoped oxides' soft modes at room temperature, in r²SCAN+rVV10, PBEsol and the LDA: 11 values are off by a mean 17%, 27% and 15%, or with signs −14%, −27% and −9% (mark 15%). That misses.", "Lattice constants from rutile to RuO₂, IrO₂ and SnO₂, in r²SCAN+rVV10, PBEsol and the LDA: 6 changes are off by 10%, 17% and 16% of their mean size (mark 20%); the sign is right in 6, 6 and 6 of 6 (mark 100%). That passes.", "Undoped oxides' lattice constants at room temperature, in r²SCAN+rVV10, PBEsol and the LDA: 12 values are off by a mean 0.2%, 0.3% and 1.2%, or with signs −0.2%, −0.3% and −1.2% (mark 0.5%). That passes.", "Undoped oxides' optical permittivity, which for the first method is PBEsol's on its structure, in r²SCAN+rVV10, PBEsol and the LDA: 7 values are off by a mean 15%, 16% and 15%, or with signs 15%, 16% and 15% (mark 10%). That misses.", "Undoped oxides' gaps, mostly optical ones, in HSE06, the dielectric-dependent hybrid, r²SCAN+rVV10, PBEsol and the LDA: 18 values are off by a mean 8%, 6%, 29%, 42% and 40%, or with signs −2.6%, 3.0%, −29%, −42% and −40% (mark 10%); 11 changes are off by 38%, 20%, 38%, 48% and 43% of their mean size (mark 50%); the sign is right in 10, 11, 10, 9 and 10 of 11 (mark 80%). That passes.", "Undoped SrTiO₃ is slightly ferroelectric here in r²SCAN+rVV10 and PBEsol, but not in the LDA, so a change that undoes this can raise its permittivity. The real crystal isn't polar even when cold, because of its ions' quantum motion, which is left out here.", "A ferroelectric cell's permittivity is that of one frozen domain. So a dopant or strain that makes it more polar can lower it here, and yet raise it at room temperature, by bringing the Curie point nearer. No such permittivity has a check against measurements.", "A finer k-mesh moved a soft mode's force constant by up to 0.1 eV/Å² in rutile, anatase and SrTiO₃, which is about 3% of a permittivity of 100, and 30% of one of 1,000. Equivalent axes can differ by as much. Four cases were repeated whole on finer meshes, which moved their gaps by under 1%.", "In the first 63 repeats in Quantum ESPRESSO, with other potentials, PBEsol's 1/ε differed by a median 3%. Soft crystals differed more: KTaO₃'s permittivity was about 330 here and 2,500 there, and BaO's 109 and 75.", "The learned potential slightly favours polar forms. Of the first 135 cells that were searched again from another seed, two ended lower, by 1 and 4 meV per formula unit. "], "doubts": ["Some of these results are doubtful; see the notes after them."], "static_permittivity_normal_to_the_film": {"r²SCAN+rVV10": 217, "PBEsol": 288, "LDA": 166}, "static_permittivity_along_a_b_c": {"r²SCAN+rVV10": [150, 150, 217], "PBEsol": [143, 143, 288], "LDA": ["over 150", "over 150", 166]}, "mean_static_permittivity": {"r²SCAN+rVV10": 172, "PBEsol": 191, "LDA": "over 150"}, "principal_static_permittivities": {"r²SCAN+rVV10": [78.9, 217, 221], "PBEsol": [72.3, 213, 288], "LDA": [108, 166, "over 200"]}, "optical_permittivity_along_a_b_c": {"PBEsol on the r²SCAN+rVV10 structure": [5.98, 5.98, 6.23], "PBEsol": [5.94, 5.94, 6.2], "LDA": [6.1, 6.1, 6.29]}, "normal to the film": {"static_permittivity's_numerical_range": {"r²SCAN+rVV10": [196, 256], "PBEsol": [239, 550], "LDA": [152, 192]}, "permittivity_between_fields_of_±1_MV_per_cm": {"r²SCAN+rVV10": 155, "PBEsol": 170, "LDA": 135}, "polarisation_gained_in_each_field_uC_per_cm2": {"r²SCAN+rVV10": [13.67, 13.67], "PBEsol": [14.95, 14.95], "LDA": [11.9, 11.9]}, "energy_stored_in_each_field_J_per_cm3": {"r²SCAN+rVV10": [5.9, 5.9], "PBEsol": [5.95, 5.95], "LDA": [5.38, 5.38]}}, "soft_mode_along_a_b_c_per_cm": {"r²SCAN+rVV10": [29, 29, 55], "PBEsol": [31, 31, 46], "LDA": [7, 7, 60]}, "its_share_of_the_ions'_permittivity": {"r²SCAN+rVV10": [0.37, 0.37, 0.12], "PBEsol": [0.44, 0.44, 0.32], "LDA": [0.92, 0.92, 0.16]}, "the_cell's_lowest_and_highest_optical_vibration_per_cm": {"PBEsol": [31, 815]}, "gap_eV": {"r²SCAN+rVV10": 2.5, "PBEsol": 2.15, "LDA": 2.1, "HSE06": 3.62, "dielectric-dependent hybrid": 3.58}, "dielectric-dependent_hybrid's_share_of_exact_exchange": 0.165, "space_group": {"r²SCAN+rVV10": "Ima2, with a polar distortion", "PBEsol": "Ima2, with a polar distortion", "LDA": "Ima2, with a polar distortion"}, "a_b_c_A": {"r²SCAN+rVV10": [3.934, 3.934, 3.869], "PBEsol": [3.927, 3.927, 3.86], "LDA": [3.894, 3.894, 3.823]}, "angles_deg": {"r²SCAN+rVV10": [90.0, 90.0, 90.0], "PBEsol": [90.0, 90.0, 90.0], "LDA": [90.0, 90.0, 90.0]}, "volume_per_formula_unit_A3": {"r²SCAN+rVV10": 59.87, "PBEsol": 59.53, "LDA": 57.97}, "mean_polar_shift_of_Ti_along_a_b_c_A": {"r²SCAN+rVV10": [-0.079, 0.079, 0.0], "PBEsol": [-0.086, 0.086, 0.0], "LDA": [-0.068, 0.068, 0.0]}, "polarisation_of_the_ions'_shifts_by_formal_charges_uC_per_cm2": {"r²SCAN+rVV10": 16.7, "PBEsol": 18.6, "LDA": 15.0}, "mean_angle_at_the_anions_that_join_octahedra_deg": {"r²SCAN+rVV10": 171.5, "PBEsol": 169.6, "LDA": 169.4}, "as_a_film": {"normal_along_a_b_c": [0.0, 0.0, 1.0], "electrode's_a_A": {"r²SCAN+rVV10": [3.934], "PBEsol": [3.927], "LDA": [3.894]}, "strain_of_a_that_sets_the_plane_percent": {"r²SCAN+rVV10": [0.94], "PBEsol": [0.88], "LDA": [1.05]}, "mean_stress_in_the_plane_GPa": {"r²SCAN+rVV10": 2.2, "PBEsol": 1.8, "LDA": 2.8}, "energy_over_the_stress-free_cell_meV_per_formula_unit": {"r²SCAN+rVV10": 7.4, "PBEsol": 5.1, "LDA": 11.3}}, "what_explains_them_in_r²SCAN+rVV10": {"by_element": {"Sr": {"mean_bond_A": 2.747, "shortest_bond_A": 2.634, "coordination": 11.5, "largest_shift_A": 0.09, "mean_PBEsol_born_charge_along_a_b_c_e": [2.57, 2.57, 2.52]}, "Ti": {"mean_bond_A": 1.948, "shortest_bond_A": 1.89, "coordination": 5.8, "largest_shift_A": 0.11, "mean_PBEsol_born_charge_along_a_b_c_e": [6.67, 6.67, 7.2]}, "O": {"largest_shift_A": 0.15, "mean_PBEsol_born_charge_along_a_b_c_e": [-3.08, -3.08, -3.24]}}, "framework's_bonds": {"ideal": 24, "lost": 0, "new": 0}, "valence_edge": {"over_the_mean_potential_at_the_oxygen_cores_eV": 122.16, "elements'_shares": {"O": 0.98}}, "conduction_edge": {"over_the_mean_potential_at_the_oxygen_cores_eV": 124.65, "elements'_shares": {"Ti": 0.93}}}, "changes": {"from": "perovskite SrTiO₃, as a (001) film at 0% biaxial strain", "1000 over the static permittivity normal to the film": {"r²SCAN+rVV10": 3.0, "PBEsol": -0.1, "LDA": 4.3, "methods_agree_on_the_sign": "too close to tell"}, "1000 over the mean static permittivity": {"r²SCAN+rVV10": 3.7, "PBEsol": 1.2, "LDA": 3.2, "methods_agree_on_the_sign": "yes", "note": "In the LDA this change is only an estimate, since a direction in this cell is too flat to resolve. With a force constant of 0.02 eV/Å² there, 1000 over that cell's permittivity is 3.7, but it could be from 0 to 6.6."}, "the permittivity between fields of ±1 MV/cm normal to the film": {"r²SCAN+rVV10": -92.0, "PBEsol": -88.0, "LDA": -112.0, "methods_agree_on_the_sign": "yes"}, "the gap, in eV": {"r²SCAN+rVV10": 0.1, "PBEsol": 0.03, "LDA": 0.14, "HSE06": 0.11, "dielectric-dependent hybrid": 0.14, "methods_agree_on_the_sign": "yes"}}, "r²SCAN+rVV10_structure": {"cell_A": [[3.934, 3.934, 0.0], [3.934, -3.934, 0.0], [0.0, 0.0, -7.738]], "fractional_positions": {"Sr": "0.0005 0.9914 0.5000; 0.9995 0.9914 0.0000; 0.4995 0.4914 0.5000; 0.5005 0.4914 0.0000", "Ti": "0.0000 0.4870 0.7500; 0.0000 0.4870 0.2500; 0.5000 0.9870 0.7500; 0.5000 0.9870 0.2500", "O": "0.0263 0.5086 0.5000; 0.9737 0.5086 0.0000; 0.2488 0.2565 0.7631; 0.4737 0.0086 0.5000; 0.2488 0.2565 0.2369; 0.5263 0.0086 0.0000; 0.2512 0.7565 0.7631; 0.2512 0.7565 0.2369; 0.7512 0.2565 0.7369; 0.7488 0.7565 0.7369; 0.7512 0.2565 0.2631; 0.7488 0.7565 0.2631"}}, "notes_on_the_results": {"doubts": ["In PBEsol a vibration that carries a dipole is so soft that the static permittivity normal to the film is uncertain by more than 20%.", "In r²SCAN+rVV10, PBEsol and the LDA the cell is polar, so its permittivity may be a frozen ferroelectric's, and far from that at room temperature.", "In the LDA a vibration is so flat that the space group, and the directions of any tilts or polarisation, aren't settled."]}, "run_times": ["a search with the learned potential PET-MAD, 3 runs (20 atoms): 71 to 157 s each on 16 vCPUs (AMD EPYC).", "PBEsol relaxation in VASP, 7 runs (20 atoms): 119 to 1,559 s each on 16 vCPUs (AMD EPYC, Intel Xeon).", "PBEsol forces on displaced atoms in VASP, 4 runs (20 atoms): 591 to 1,289 s each on 16 vCPUs (AMD EPYC).", "r²SCAN+rVV10 relaxation in VASP, 5 runs (20 atoms): 293 to 4,405 s each on 16 vCPUs (AMD EPYC, Intel Xeon).", "PBEsol permittivity and Born charges by perturbation theory in VASP, 3 runs (20 atoms): 550 to 1,308 s each on 16 vCPUs (AMD EPYC, Intel Xeon).", "r²SCAN+rVV10 forces on displaced atoms in VASP, 5 runs (20 atoms): 593 to 1,020 s each on 16 vCPUs (AMD EPYC, Intel Xeon).", "r²SCAN+rVV10 relaxation under constant forces in VASP (20 atoms): 1,199 s on 16 vCPUs (AMD EPYC).", "r²SCAN+rVV10 levels on a fine mesh in VASP (20 atoms): 295 s on 16 vCPUs (Intel Xeon).", "PBEsol relaxation under constant forces in VASP (20 atoms): 260 s on 16 vCPUs (AMD EPYC).", "PBEsol levels on a fine mesh in VASP, 3 runs (20 atoms): 109 to 176 s each on 16 vCPUs (AMD EPYC, Intel Xeon).", "LDA relaxation in VASP, 4 runs (20 atoms): 149 to 1,220 s each on 16 vCPUs (AMD EPYC).", "LDA forces on displaced atoms in VASP, 3 runs (20 atoms): 135 to 436 s each on 16 vCPUs (AMD EPYC).", "LDA permittivity and Born charges by perturbation theory in VASP (20 atoms): 589 s on 16 vCPUs (Intel Xeon).", "LDA relaxation under constant forces in VASP (20 atoms): 158 s on 16 vCPUs (AMD EPYC).", "LDA levels on a fine mesh in VASP (20 atoms): 177 s on 16 vCPUs (AMD EPYC).", "HSE06 single point in VASP, 2 runs (20 atoms): 329 to 371 s each on 32 vCPUs (AMD EPYC, Intel Xeon).", "dielectric-dependent hybrid single point in VASP (20 atoms): 206 s on 32 vCPUs (Intel Xeon)."]}